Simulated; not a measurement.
{"formula": "Ti6AgSb2", "space_group": "P-62m", "property": "electric field gradients and quadrupole couplings", "method": {"name": "r²SCAN", "program": "dft", "known_error": "In our tests on 74 crystals, none a known magnet or with a U, 83 quadrupole couplings lay typically 10% from the measured ones, but small ones can be far off, and in four salts with nearly degenerate d orbitals Fe's Mössbauer splittings were mostly 1.6 to 3 times too large."}, "notes": ["The gradients are for atoms at rest. Vzz is the tensor's principal value of largest size. A coupling is the size of eQVzz/h, for the isotope's tabulated quadrupole moment Q (Stone, IAEA, INDC(NDS)-0833, 2021). A site's number counts its element's sites in the structure's order.", "Spin–orbit coupling is left out, which can move the gradients at and beside Sb. In our tests it moved some heavy elements' by next to nothing, and Bi's in Bi₂Se₃ by over half.", "The gradients are those of the magnetic state, whose order, uneven filling of the orbitals or slight distortion can give a site a gradient or an asymmetry that the structure's symmetry forbids. Where it makes a site's atoms differ, the largest is given. An NQR line leaves out the hyperfine field of that order, which would split it."], "caution": "Some of these results are doubtful; see the notes after them.", "values": {"sites": {"Ti1": {"Vzz_1e21_V_per_m2": -3.3, "asymmetry": 0.94, "isotope": "49Ti", "quadrupole_coupling_size_MHz": 19.7, "highest_NQR_line_MHz": 3.82}, "Ti2": {"Vzz_1e21_V_per_m2": 1.17, "asymmetry": 0.19, "isotope": "49Ti", "quadrupole_coupling_size_MHz": 6.98, "highest_NQR_line_MHz": 1.49}, "Ag": {"Vzz_1e21_V_per_m2": 6.99, "asymmetry": 0.0}, "Sb": {"Vzz_1e21_V_per_m2": 7.27, "asymmetry": 0.0, "Vzz_axis": "along c", "isotope": "121Sb", "quadrupole_coupling_size_MHz": 95.5, "highest_NQR_line_MHz": 28.7}}}, "structure": {"cell": {"a": 7.331, "c": 3.552}, "sites": [["Ti", "3f", 0.4041, 0, 0], ["Ti", "3g", 0.7434, 0, 0.5], ["Ag", "1a", 0, 0, 0], ["Sb", "2d", "1/3", "2/3", 0.5]], "relaxed_in": "r²SCAN", "starting_structure": "a guess, made by putting other elements into a known structure and scaling its cell"}, "ground_state": {"method": "r²SCAN", "program": "dft", "energy_above_hull_meV_per_atom": 118, "magnetic_order": "antiferromagnetic", "kind_of_order_is_decided_in_this_method": false}, "notes_on_the_results": {"notes": ["By Löwdin's projections, Sb's p orbital along the axis of Vzz holds 1.24 electrons, and the two across it 1.33 each on average. These counts move charge from anions to cations, so they compare only between sites with like neighbours, and to about 0.03 electron. In our tests an imbalance of under 0.2 electron followed the gradient poorly.", "At Ti1, Ti2 and Ag, a coarser mesh of k-points may change the gradient by up to a quarter, or by 0.04 × 10²¹ V/m² where it is small.", "Where the asymmetry is near 1, Vzz's sign and axis say little.", "The remaining notes are on the crystal's structure and ground state.", "The magnetic order is undecided, since the lowest states are too close to rank with confidence. DFT often gives a metal weak moments that the real one lacks, so this one's may not be real."]}, "run_times": {"this_property": ["r²SCAN single point with electric field gradients, 2 runs (18 atoms, spin-polarised): 2.0 min (7×7×7 k-mesh) and 2.4 min (9×9×9 k-mesh) on 16 vCPUs (Intel Xeon).", "r²SCAN single point (18 atoms, 7×7×7 k-mesh, spin-polarised): 82 s on 16 vCPUs (Intel Xeon).", "Together these used 93 vCPU-minutes."]}}